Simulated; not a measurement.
{"formula": "Mg17Zn11Si", "space_group": "Cm", "property": "orbital make-up of the electronic states", "method": {"name": "r²SCAN, with Löwdin's projections of the states", "program": "our DFT code", "known_error": "In our tests on 61 crystals, our DFT code and VASP agreed within 0.05 eV on a centre and 1 point on a share nine times in ten, but another choice of orbitals often changes a share by 10 to 60% of itself, and typically moves a centre by 0.1 eV, or by 0.3 for an early metal's d and 0.7 for a metal's p."}, "notes": ["Our DFT code projects the states on free atoms' orbitals, made orthogonal by Löwdin's method, and our own script averages over energy, so counts and shares are approximate.", "A shell's centre is the mean energy of the middle 80% of its filled states, over all its element's atoms, and its marks are the means around their 10% and 90% points. Its count includes its share of the bonds, so a formally empty shell has one too.", "In our tests against measurement (in arXiv:1505.05245 and arXiv:2007.11150), r²SCAN put the d states of Zn and Cd 1.6 to 3.2 eV too high.", "Energies are from the Fermi level, and states are counted down to −17 eV. A shell may have gaps between its marks, so its centre is a mean and needn't be a level. Weight in a distant band can pull a mark far out, and the centre too.", "Densities of states are of both spins, and are converged to about 5%, except beside narrow peaks and in dips. Those at the Fermi level are averaged over about 0.1 eV, so beside a steep edge they take in its tail."], "caution": "Some of these results are doubtful; see the notes after them.", "values": {"filled_shells": {"Zn 3d": {"electrons_per_atom": 10.0, "centre_eV": -7.66, "lower_mark_eV": -8.0, "upper_mark_eV": -7.3}, "Si 3p": {"electrons_per_atom": 4.2, "centre_eV": -3.33, "lower_mark_eV": -6.4, "upper_mark_eV": -1.0}}, "states_at_the_fermi_level_per_eV_per_atom": 0.34, "mean_states_per_eV_per_atom_in_ranges_from_the_fermi_level": {"−1.5 to 0 eV": 0.31, "−0.3 to 0 eV": 0.32, "0 to 0.3 eV": 0.33, "0 to 1.5 eV": 0.32}, "shares_at_the_fermi_level_percent": {"Si 3p": 4, "Zn 3d": 1, "the rest": 96}, "states_at_the_fermi_level_per_eV_per_atom_of_its_element": {"Zn 3d": 0.007, "Si 3p": 0.35}}, "structure": {"cell": {"a": 10.159, "b": 14.304, "c": 8.867, "beta": 125.22}, "sites": [["Mg", "2a", 0, 0, 0], ["Mg", "2a", 0.0221, 0, 0.6261], ["Mg", "2a", 0.2875, 0, 0.5776], ["Mg", "2a", 0.684, 0, 0.2879], ["Mg", "2a", 0.6898, 0, 0.954], ["Mg", "4b", 0.0102, 0.3249, 0.2868], ["Mg", "4b", 0.0259, 0.3418, 0.6886], ["Mg", "4b", 0.1336, 0.1568, 0.8951], ["Mg", "4b", 0.1978, 0.1978, 0.6061], ["Mg", "4b", 0.2235, 0.1431, 0.2897], ["Mg", "4b", 0.3832, 0.3021, 0.9698], ["Zn", "2a", 0.3231, 0, 0.1145], ["Zn", "4b", 0.1854, 0.3158, 0.1052], ["Zn", "4b", 0.273, 0.4074, 0.652], ["Zn", "4b", 0.3646, 0.3173, 0.4749], ["Zn", "4b", 0.4154, 0.0928, 0.9254], ["Zn", "4b", 0.4611, 0.4099, 0.2889], ["Si", "2a", 0.4949, 0, 0.467]], "relaxed_in": "r²SCAN", "starting_structure": "a calculated one from the Alexandria database"}, "ground_state": {"method": "r²SCAN", "program": "our DFT code", "energy_above_hull_meV_per_atom": 57, "magnetic_order": "none"}, "notes_on_the_results": {"notes": ["Within 1.5 eV of the Fermi level the density of states, per eV and atom and averaged over about 0.1 eV, is highest (0.39) at the upper end of that range. Within 1.5 eV of the Fermi level it is lowest (0.26) at −0.95 eV.", "The rest of the states lies in shells that aren't named, such as most elements' outer s, or in no orbital, as between the atoms. At the Fermi level it is so large that the named shells are a poor description. Most metals' empty p shells aren't projected on, so their neighbours' counts and shares take in part of that weight."]}, "run_times": {"this_property": ["Our DFT code, r²SCAN single point with density of states (29 atoms, 5×5×5 k-mesh, 9×9×9 k-mesh for the density of states): 6.3 min on 16 vCPUs (Intel Xeon)."]}}